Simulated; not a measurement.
{"formula": "CsLi2ICl2", "space_group": "P2_1/m", "property": "effective masses", "method": {"name": "r²SCAN+rVV10 without spin–orbit coupling or phonons, as the bare bands' conductivity masses, averaged over each edge's carriers at 300 K", "program": "The DFT code and BoltzTraP2 26.3.1", "known_error": "We have no test on bands as narrow as its holes', whose masses depend strongly on the functional, and whose real carriers often hop as small polarons, while in our tests the electrons' masses of 12 semiconductors were 8% off HSE06's."}, "notes": ["A carrier's mass is the harmonic mean over directions.", "The distance to the next band is the least at one k-point, among the states within 0.1 eV of the edge.", "Spin–orbit coupling on its heavy atoms can change the masses markedly.", "The remaining notes are on the crystal's structure and ground state.", "The gap of a halide in r²SCAN+rVV10 is typically 25 to 35% too narrow, by our tests.", "With spin–orbit coupling a gap in r²SCAN+rVV10 is usually too narrow, so it needn't be nearer the real one than the gap without."], "values": {"electron_mass_mₑ": 0.42, "electron_masses_by_direction_mₑ": {"along b": 0.39, "at 9° from [10−1]": 0.41, "at 14° from [101]": 0.45}, "electron_density_of_states_mass_mₑ": 0.41, "effective_density_of_conduction_states_at_300_K_per_cm3": 6.6e+18, "conduction_bottom_at": "Γ", "distance_to_the_next_conduction_band_eV": 0.35, "hole_mass_mₑ": 3.5, "hole_masses_by_direction_mₑ": {"along [10−1]": 1.9, "at 6° from [101]": 4.4, "along b": 8.0}, "hole_density_of_states_mass_mₑ": 3.7, "effective_density_of_valence_states_at_300_K_per_cm3": 1.8e+20, "valence_top_at": "Γ", "distance_to_the_next_valence_band_eV": 0.0}, "structure": {"cell": {"a": 7.544, "b": 5.995, "c": 8.269, "beta": 105.97}, "sites": [["Cs", "2e", 0.1568, 0.25, 0.328], ["Li", "4f", 0.3549, 0.001, 0.8007], ["I", "2e", 0.6779, 0.25, 0.9221], ["Cl", "2e", 0.12, 0.25, 0.7366], ["Cl", "2e", 0.6393, 0.25, 0.4026]], "relaxed_in": "r²SCAN+rVV10", "starting_structure": "a calculated one from the Alexandria database"}, "ground_state": {"method": "r²SCAN+rVV10", "program": "dft", "energy_above_hull_meV_per_atom": 79, "magnetic_order": "none"}, "run_times": {"this_property": ["r²SCAN+rVV10 single point with band energies, 6 runs (12 atoms, 24 k-points): from 8 s (bands at 48 k-points) to 25 s (bands at 255 k-points) on 16 vCPUs (Intel Xeon), summing to 97 s.", "BoltzTraP2, band interpolation and Boltzmann transport (12 atoms, 8 bands, 538 irreducible k-points): 20 s on 4 vCPUs (AMD EPYC).", "Together these used 27 vCPU-minutes."]}}